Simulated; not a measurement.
{"formula": "TlSbCl6", "space_group": "C2/c", "property": "band gap", "method": {"name": "HSE06, without phonons or spin–orbit coupling, but for the values that name the coupling", "program": "dft", "known_error": "In our tests on 31 oxides and halides of Zn, Cd, Ga, In, Ge, Sn or Sb, HSE06's gap was nearly always narrower than the measured one, by 0.55 eV on average."}, "notes": ["HSE06's band edges were sought on its k-mesh, at points where the ground state's bands lie at or near their edges, and where its own levels pointed to a narrower gap. So a place that symmetry doesn't fix is usually taken from those bands, and is only rough.", "The change that spin–orbit coupling makes to the gap is from HSE06 made self-consistent with it.", "In our tests on five halides of Tl or Pb, HSE06's gap with the coupling was 0.4 to 1.0 eV narrower than the measured one.", "Coordinates of k are in the reciprocal axes of the conventional cell."], "caution": "The crystal's structure or ground state is in some doubt; see the notes after the results.", "structure": {"cell": {"a": 11.847, "b": 6.16, "c": 11.852, "beta": 101.05}, "sites": [["Tl", "4e", 0, 0.4179, 0.25], ["Sb", "4c", 0.25, 0.25, 0], ["Cl", "8f", 0.0757, 0.1033, 0.8896], ["Cl", "8f", 0.1458, 0.433, 0.5345], ["Cl", "8f", 0.2092, 0.0868, 0.1705]], "relaxed_in": "r²SCAN+rVV10", "starting_structure": "a calculated one from the Alexandria database"}, "values": {"band_gap_eV": 3.41, "gap_type": "indirect", "valence_top_at": "zone-boundary point k = (0.5, 0.5, 0)", "conduction_bottom_at": "Γ", "least_direct_gap_eV": 3.48, "least_direct_gap_at": "near k = (0.5, 0.33, −0.5)", "band_gap_with_spin_orbit_eV": 3.41, "least_direct_gap_with_spin_orbit_eV": 3.48}, "ground_state": {"method": "r²SCAN+rVV10", "program": "dft", "energy_above_hull_meV_per_atom": 0, "band_gap_eV": 2.56, "band_gap_with_spin_orbit_eV": 2.56, "magnetic_order": "none"}, "notes_on_the_results": {"notes": ["The remaining notes are on the crystal's structure and ground state.", "The crystal's relaxation moved far from the starting structure."]}, "run_times": {"this_property": ["HSE06 single point with band energies, 2 runs (16 atoms): 13 s (15 k-points, bands at 2 k-points) and 33 s (24 k-points, bands at 6 k-points) on 16 vCPUs.", "HSE06+SOC single point with band energies (16 atoms, 15 k-points, bands at 2 k-points): 1.7 min on 32 vCPUs (Intel Xeon).", "Together these used 67 vCPU-minutes."]}}